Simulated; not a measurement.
{"formula": "Fe2MnGa", "space_group": "F-43m", "property": "plasma frequency and Fermi velocity", "method": {"name": "r²SCAN", "program": "The DFT code and BoltzTraP2 26.3.1", "known_error": "In our tests on 28 metals, its plasma frequencies missed the measured ones by 13% in the median and were mostly too high, most of all in the magnets Fe and FeSn, at 1.7 and 2.6 times the measured."}, "notes": ["BoltzTraP2 interpolated the bands from 145 irreducible k-points. The sums over the Fermi surface are at 300 K, without spin–orbit coupling. The plasma frequency is Drude's, unscreened. All electrons are taken to have one mean free path λ, which isn't calculated. Correlations that make electrons heavier are left out.", "These are the figures of the magnetic order that is given, and can change much with that order.", "The remaining notes are on the crystal's structure and ground state.", "r²SCAN puts the magnetic metals Cr, Fe and Co too low in energy beside many of their compounds, so one that has been made can seem unstable, most of all where that element is among its competing phases.", "r²SCAN can give a metal moments that are too large, or that the real one lacks, and can choose the wrong order."], "structure": {"cell": {"a": 5.855}, "sites": [["Fe", "4a", 0, 0, 0], ["Fe", "4c", 0.25, 0.25, 0.25], ["Mn", "4b", 0.5, 0.5, 0.5], ["Ga", "4d", 0.75, 0.75, 0.75]], "relaxed_in": "r²SCAN", "starting_structure": "a calculated one from the Alexandria database"}, "values": {"plasma_frequency_eV": 5.64, "rms_fermi_velocity_1e5_m_per_s": 6.47, "resistivity_times_mean_free_path_1e-16_ohm_m2": 11.4, "spin_polarisation_of_current_percent": 87}, "ground_state": {"method": "r²SCAN", "program": "dft", "energy_above_hull_meV_per_atom": 31, "magnetic_order": "ferromagnetic"}, "notes_on_the_results": {"notes": ["The mean plasma frequency is 5.46 eV for the majority spin and 1.43 eV for the minority spin, which add in squares. In these sums the two spins have 0.19 and 0.17 states per eV and atom, with root-mean-square velocities of 8.59 and 2.39 × 10⁵ m/s. With one relaxation time, the current's spin polarisation is 87%, in favour of the majority spin."]}, "run_times": {"this_property": ["r²SCAN single point with band energies, 3 runs (4 atoms, 16×16×16 k-mesh, spin-polarised): from 21 s (bands at 56 k-points) to 35 s (bands at 320 k-points) on 4 vCPUs (AMD EPYC), summing to 80 s.", "BoltzTraP2, band interpolation and Boltzmann transport, 2 runs (4 atoms, 6 bands): 10 s (56 irreducible k-points) and 11 s (145 irreducible k-points) on 4 vCPUs (AMD EPYC).", "Together these used 6.7 vCPU-minutes."]}}